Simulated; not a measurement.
{"formula": "MnCoRhGa", "space_group": "F-43m", "property": "surface energy and work function", "of": {"face": "(1 0 0)", "terminations": ["CoRh, with MnGa at 1.49 Å beneath it as cut", "MnGa, with CoRh at 1.49 Å beneath it as cut"]}, "method": {"name": "r²SCAN on a slab", "program": "dft", "known_error": "In our r²SCAN tests on four faces of Fe and Ni, work functions were 0.25 to 1.0 eV too low, and Fe's mean surface energy matched measurement; other magnets' are untested."}, "notes": ["The slab was started in the crystal's magnetic order, and no other was tried at the face.", "The surface stress is rough: in our test on one face of a metal, it went from 0.8 to 1.9 N/m with the mesh and the thickness.", "The moments are sizes, for each element's outermost atoms, however deep those lie. Each is within a sphere whose radius is about 0.4 of its atom's shortest bond, so a change in that bond at the face changes the value by that alone.", "The slab's two sides differ, so its energy and stress are their means, and any pair of numbers is in the order of the terminations.", "The slab is bare and stoichiometric. A learned potential (PET-OMat) chose its cut and starting positions, from which r²SCAN relaxed it, with its middle held. A reconstruction may have been missed, and no other thickness was tried.", "The remaining notes are on the crystal's structure and ground state.", "r²SCAN puts the magnetic metals Cr, Fe and Co too low in energy beside many of their compounds, so one that has been made can seem unstable, most of all where that element is among its competing phases.", "r²SCAN can give a metal moments that are too large, or that the real one lacks, and can choose the wrong order."], "caution": "The crystal's structure or ground state is in some doubt; see the notes after the results.", "values": {"mean_surface_energy_J_per_m2": 2.26, "work_function_eV": [4.46, 3.3], "mean_tensile_surface_stress_averaged_over_directions_N_per_m": 2.3, "outer_atoms_move_out_from_slab_middle_A": [{"Co": -0.04, "Rh": -0.04}, {"Ga": -0.12, "Mn": 0.05}], "moment_within_spheres_of_topmost_atoms_μB": [{"Co": 1.91, "Mn": 3.57}, {"Co": 1.37, "Mn": 4.1}], "their_moment_within_spheres_in_the_crystal_μB": [{"Co": 1.47, "Mn": 3.67}, {"Co": 1.47, "Mn": 3.67}]}, "structure": {"cell": {"a": 5.927}, "sites": [["Mn", "4a", 0, 0, 0], ["Co", "4c", 0.25, 0.25, 0.25], ["Rh", "4d", 0.75, 0.75, 0.75], ["Ga", "4b", 0.5, 0.5, 0.5]], "relaxed_in": "r²SCAN", "starting_structure": "a calculated one from the Materials Cloud three-dimensional crystals database, as copied in the data set Massive Atomic Diversity", "slab": {"atoms": 32, "thickness_A": 11.9, "surface_cell": {"a": 4.18, "b": 8.4, "gamma": 90.0}}}, "ground_state": {"method": "r²SCAN", "program": "dft", "energy_above_hull_meV_per_atom": 42, "magnetic_order": "antiferromagnetic"}, "notes_on_the_results": {"notes": ["The cut breaks 11.4 Co–Ga (2.56 to 2.59 Å), 11.4 Co–Rh (2.94 to 2.99 Å), 11.4 Mn–Co (2.56 Å), 11.4 Mn–Ga (2.95 to 2.97 Å), 11.4 Mn–Rh (2.53 to 2.58 Å) and 11.4 Rh–Ga (2.55 Å) bonds per nm², for the two new faces together.", "The remaining notes are on the crystal's structure and ground state.", "In its magnetic order, a distortion strains the crystal by up to 0.5% and shifts atoms by up to 0.03 Å, which is averaged out in the structure that is given."]}, "run_times": {"this_property": ["The learned potential PET-OMat, first guess at the structure, which DFT may not use (8 atoms): 7 s on 4 vCPUs (AMD EPYC).", "The learned potential PET-OMat, screening and relaxations of candidate slabs, 3 runs (at most 96 atoms): from 32 s (1 face) to 65 s (7 faces) on 16 vCPUs (AMD EPYC), summing to 2.2 min.", "r²SCAN relaxation in a fixed cell, 4 runs (spin-polarised, cell with vacuum): from 29 s (16 atoms, 81 k-points, 5 steps) to 2.2 min (32 atoms, 45 k-points, 5 steps) on 16 vCPUs (AMD EPYC), summing to 6.2 min.", "r²SCAN single point, 8 runs (spin-polarised): from 37 s (16 atoms, 169 k-points, cell with vacuum) to 4.4 min (32 atoms, 104 k-points, cell with vacuum) on 16 vCPUs (AMD EPYC), summing to 14 min.", "Together these used 6.1 vCPU-hours.", "These runs were for 4 cuts of its faces together."]}}